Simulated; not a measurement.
{"formula": "Pt4Au", "space_group": "R-3m", "property": "Mössbauer parameters", "of": {"nucleus": "197Au"}, "method": {"name": "r²SCAN", "program": "dft", "known_error": "Those of linear gold(I) were 11 to 38% too small, and those of square-planar gold(III) up to 1.9 mm/s off, most of all where the measured one is near zero."}, "notes": ["Spin–orbit coupling is left out, which can move the gradients at and beside Pt and Au. In our tests it moved some heavy elements' by next to nothing, and Bi's in Bi₂Se₃ by over half."], "values": {"sites": {"Au": {"isomer_shift_mm_per_s": null, "quadrupole_splitting_mm_per_s": -0.12, "Vzz_1e21_V_per_m2": -1.09, "asymmetry": 0, "Vzz_axis": "along c"}}}, "structure": {"cell": {"a": 2.795, "c": 34.812}, "sites": [["Pt", "6c", 0, 0, 0.1993], ["Pt", "6c", 0, 0, 0.4018], ["Au", "3a", 0, 0, 0]], "relaxed_in": "r²SCAN", "starting_structure": "a guess, made by putting other elements into another crystal's structure, and relaxing or resizing it with learned potentials"}, "ground_state": {"method": "r²SCAN", "program": "dft", "energy_above_hull_meV_per_atom": 25, "magnetic_order": "none"}, "notes_on_the_results": {"notes": ["The parameters are for atoms at rest. Velocities are for the γ ray of 77.3 keV. The splitting has the sign of eQVzz, for the ground level's tabulated quadrupole moment Q of +547 mb (Stone, IAEA, INDC(NDS)-0833, 2021).", "At Au the isomer shift comes out as −0.68 mm/s.", "At Au, a coarser mesh of k-points changes the quadrupole splitting by 0.02 mm/s.", "By Löwdin's projections in the DFT code, Au's d orbitals hold 9.72 electrons, and dxy + dx²−y² − (dxz + dyz)/2 − dz² is +0.02, with z along the axis of Vzz. These counts move charge from anions to cations, so they compare only between sites with like neighbours, and to about 0.03 electron. A positive imbalance makes Vzz more positive, but uneven p orbitals, which aren't counted, often outweigh it.", "The isomer shift is against a source in Pt, from the density at the nucleus by a straight line that is fitted to the measured shifts of 12 sites. It misses those by nearly a fifth of their range, so the shift isn't given as a value."]}, "run_times": {"this_property": ["r²SCAN single point with electric field gradients (5 atoms, 5,400 k-points): 85 s on 4 vCPUs (Intel Xeon).", "r²SCAN single point with electric field gradients on a coarser k-mesh as a check (5 atoms, 2,704 k-points): 26 s on 4 vCPUs (Intel Xeon).", "r²SCAN single point (5 atoms, 1,323 k-points): 13 s on 4 vCPUs (AMD EPYC).", "Together these used 8.3 vCPU-minutes."]}}